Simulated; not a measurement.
{"formula": "Zn2Sn2As3N", "space_group": "C2", "property": "point defect", "of": {"defect": "Al on Sn's site"}, "method": {"name": "r²SCAN supercell at one k-point, searched from several starting structures in PBEsol, corrected for its size, and set against HSE06's band edges", "program": "VASP 6.6.1, with our DFT code for the band edges and the permittivity, and pydefect 0.10.1 for the correction", "known_error": "Twenty-four acceptors' levels were 0.26 eV from measured ones on average, and mostly too deep; formation energies were 0.5 eV off for Schottky and Frenkel pairs, nearly all in halides, and a like calculation of neutral oxygen vacancies was 0.8 eV off; those tests had no host whose gap r²SCAN closes."}, "notes": ["Charges from +1 to −1 were calculated, in a supercell of 48 atoms whose images lie 10.5 Å apart. There, at one mean-value k-point, away from Γ, VASP relaxed eleven defect structures with PBEsol, and then, with r²SCAN, the best at each charge that the defect held. A relaxation stops, often at its first step in the second functional, once it is predicted to gain under 4 meV more in the first or 8 meV in the second, and that gain is counted. One that runs out of steps may have up to 50 meV left. The size correction (after Kumagai and Oba) uses a static permittivity of 16 to 21 by axis, from our DFT code's perturbation theory with r²SCAN. That functional gives this crystal next to no gap, so the permittivity is a rough one, from a coarse k-mesh that avoids the points of high symmetry.", "The values leave out spin–orbit coupling."], "caution": "Some of these results are doubtful; see the notes after them.", "structure": {"cell": {"a": 12.356, "b": 5.621, "c": 5.576, "beta": 116.45}, "sites": [["Zn", "4c", 0.1066, 0, 0.8103], ["Sn", "4c", 0.1169, 0.4271, 0.3949], ["As", "2a", 0, 0.7284, 0], ["As", "4c", 0.2488, 0.7098, 0.7829], ["N", "2b", 0, 0.2142, 0.5]], "relaxed_in": "r²SCAN", "starting_structure": "a calculated one from the Open Quantum Materials Database"}, "values": {"host_band_gap_eV": 0.28, "stable_charges": [0, -1], "transition_levels": [{"charges": "0/-1", "above_valence_band_eV": 0.01, "below_conduction_band_eV": 0.27, "kind": "shallow acceptor"}], "formation_energy_with_fermi_level_at_valence_band_top_eV": {"0": 2.4, "-1": 2.41}, "formation_energy_with_fermi_level_in_mid_gap_eV": 2.27, "growth_for_these_energies": {"chemical_potentials_from_elements_at_0_K_eV": {"Al": -3.1, "Sn": 0.0}, "in_equilibrium_with": ["the phases into which the crystal would decompose, in its place", "elemental Sn", "solid ZnSnAs₂ from the Materials Project", "solid ZnSnN₂ from the Materials Project", "solid AlN from the Materials Project", "solid Zn₃As₂ from the Materials Project"]}}, "ground_state": {"method": "r²SCAN", "program": "our DFT code", "energy_above_hull_meV_per_atom": 92, "magnetic_order": "none"}, "notes_on_the_results": {"notes": ["Aligned by the mean electrostatic potential, HSE06's valence-band top lies 0.20 eV below r²SCAN's, and its conduction-band bottom 0.08 eV above r²SCAN's, whose gap is 0.00 eV with the supercell's settings. Since its bands meet or nearly do, r²SCAN's edges needn't be the same states as HSE06's, so whatever rests on them is rough. Unless it is said below, a deep level stays put while those edges move, so its depth changes by that edge's shift.", "The level (0/−1) is shallow: no deeper state of its hole was found by a search that began in PBEsol, and a hydrogen-like model with a calculated band mass of 0.35 free-electron masses binds it by roughly 0.015 eV.", "At a charge of −1, it has 1 N at 1.90 Å and 3 As at 2.45 to 2.52 Å, where Sn had 1 N at 2.15 Å and 3 As at 2.59 to 2.64 Å.", "By these energies the crystal can't form from N₂ at 1000 K and 1 bar (−1.03 eV for N), so, of the growths that its competing phases allow, the one that needs the least of that gas is taken, whether or not it is the best. These energies put the crystal 92 meV per atom above its competing phases of other formulas, so it is taken as level with them, which narrows the chemical potentials' range or fixes them.", "With the Fermi level at the valence-band top, the formation energy is 4.76 eV at a charge of +1. By these runs that charge is never stable, and in a larger cell the defect may not keep it.", "No growth is in equilibrium with so unstable a crystal. Its own atoms' chemical potentials are on average 0.09 eV higher than those that are used, and one element's may be many times that, which would shift the formation energies, but not the levels.", "With so narrow a gap in r²SCAN the bands are far from parabolic, so the band mass is rough, and so is a shallow level's depth. Only the nearest neighbours are listed, so longer bonds may be left out.", "The remaining notes are on the crystal's structure and ground state.", "The ground state's bands, in r²SCAN, touch or overlap only slightly, and that functional can close a real gap."]}, "run_times": {"this_property": ["Our DFT code, r²SCAN single point (8 atoms, 48 k-points): 9 s on 4 vCPUs (Intel Xeon Platinum 8488C).", "Our DFT code, HSE06 single point with band energies, 3 runs (8 atoms, 5×5×5 k-mesh): from 2.7 min (bands at 2 k-points) to 3.3 min (bands at 5 k-points) on 16 vCPUs (AMD EPYC), summing to 9.0 min.", "Our DFT code, r²SCAN single point with band energies (8 atoms, 135 k-points, bands at 4 k-points): 19 s on 4 vCPUs (Intel Xeon Platinum 8488C).", "Our DFT code, r²SCAN DFPT permittivity and Born charges with their ground state (8 atoms, 48 k-points): 7.2 min on 4 vCPUs (AMD EPYC).", "Our DFT code, r²SCAN DFPT Γ-point phonons with their ground state (8 atoms, 48 k-points): 38 min on 4 vCPUs (Intel Xeon 6975P-C).", "pydefect, finite-size charge corrections, 11 runs: 2 to 3 s each on 4 vCPUs, summing to 25 s.", "Its runs, timed or not, include those on the perfect crystal, and any on an element, but not those behind its hull of competing phases."]}}